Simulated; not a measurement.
{"formula": "Sc6Al2CO", "space_group": "Fm-3m", "property": "orbital make-up of the electronic states", "method": {"name": "r²SCAN, with Löwdin's projections of the states", "program": "our DFT code", "known_error": "In our tests on 61 crystals, our DFT code and VASP agreed within 0.05 eV on a centre and 1 point on a share nine times in ten, but another choice of orbitals often changes a share by 10 to 60% of itself, and typically moves a centre by 0.1 eV, or by 0.3 for an early metal's d and 0.7 for a metal's p."}, "notes": ["Our DFT code projects the states on free atoms' orbitals, made orthogonal by Löwdin's method, and our own script averages over energy, so counts and shares are approximate.", "A shell's centre is the mean energy of the middle 80% of its filled states, over all its element's atoms, and its marks are the means around their 10% and 90% points. Its count includes its share of the bonds, so a formally empty shell has one too.", "What a shell has below the lowest energy that is counted, as in the 2s bands of N, O and F, is left out, so its count can be short.", "Energies are from the Fermi level, and states are counted down to −12 eV. A shell may have gaps between its marks, so its centre is a mean and needn't be a level. Weight in a distant band can pull a mark far out, and the centre too.", "Densities of states are of both spins, and are converged to about 5%, except beside narrow peaks and in dips. Those at the Fermi level are averaged over about 0.1 eV, so beside a steep edge they take in its tail.", "The rest of the states lies in shells that aren't named, such as most elements' outer s, or in no orbital, as between the atoms. Most metals' empty p shells aren't projected on, so their neighbours' counts and shares take in part of that weight.", "The d shell of Sc is wide enough to take in part of the neighbours' states, so its weight in the filled states and at the Fermi level can be too high."], "structure": {"cell": {"a": 8.868}, "sites": [["Sc", "24e", 0.2491, 0, 0], ["Al", "8c", 0.25, 0.25, 0.25], ["C", "4a", 0, 0, 0], ["O", "4b", 0.5, 0.5, 0.5]], "relaxed_in": "r²SCAN", "starting_structure": "a calculated one from the Alexandria database"}, "values": {"filled_shells": {"Sc 3d": {"electrons_per_atom": 1.8, "centre_eV": -2.16, "lower_mark_eV": -6.2, "upper_mark_eV": -0.3}, "Al 3p": {"electrons_per_atom": 2.8, "centre_eV": -1.98, "lower_mark_eV": -3.7, "upper_mark_eV": -1.2}, "C 2p": {"electrons_per_atom": 3.5, "centre_eV": -3.09, "lower_mark_eV": -3.7, "upper_mark_eV": -2.0}, "O 2p": {"electrons_per_atom": 5.0, "centre_eV": -6.9, "lower_mark_eV": -7.0, "upper_mark_eV": -5.6}}, "states_at_the_fermi_level_per_eV_per_atom": 0.49, "mean_states_per_eV_per_atom_in_ranges_from_the_fermi_level": {"−1.5 to 0 eV": 0.45, "−0.3 to 0 eV": 0.4, "0 to 0.3 eV": 0.57, "0 to 1.5 eV": 0.95}, "shares_at_the_fermi_level_percent": {"Sc 3d": 94, "the rest": 5}, "states_at_the_fermi_level_per_eV_per_atom_of_its_element": {"Sc 3d": 0.76, "Al 3p": 0.012, "C 2p": 0.023, "O 2p": 0.018}}, "ground_state": {"method": "r²SCAN", "program": "our DFT code", "energy_above_hull_meV_per_atom": 0, "magnetic_order": "none"}, "notes_on_the_results": {"notes": ["Within 1.5 eV of the Fermi level the density of states, per eV and atom and averaged over about 0.1 eV, is highest (2.12) at +1.35 eV. Within 1.5 eV of the Fermi level it is lowest (0.080) at −0.80 eV."]}, "run_times": {"this_property": ["Our DFT code, r²SCAN single point with density of states (10 atoms, 7×7×7 k-mesh, 13×13×13 k-mesh for the density of states): 23 s on 4 vCPUs (AMD EPYC)."]}}